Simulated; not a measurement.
{"formula": "CaAg6Al6", "space_group": "Immm", "property": "electric field gradients and quadrupole couplings", "method": {"name": "r²SCAN", "program": "dft", "known_error": "In our tests on 74 crystals, 83 quadrupole couplings of various elements lay typically 10% from the measured ones, and within 25% four times in five, though small ones can be far off."}, "notes": ["The gradients are for atoms at rest. Vzz is the tensor's principal value of largest size. A coupling is the size of eQVzz/h, for the isotope's tabulated quadrupole moment Q (Stone, IAEA, INDC(NDS)-0833, 2021). A site's number counts its element's sites in the structure's order."], "caution": "Some of these results are doubtful; see the notes after them.", "structure": {"cell": {"a": 5.373, "b": 9.054, "c": 9.379}, "sites": [["Ca", "2a", 0, 0, 0], ["Ag", "4g", 0, 0.3385, 0], ["Ag", "4i", 0, 0, 0.346], ["Ag", "4j", 0.5, 0, 0.194], ["Al", "4h", 0, 0.2676, 0.5], ["Al", "8k", 0.25, 0.25, 0.25]], "relaxed_in": "r²SCAN", "starting_structure": "a calculated one from the Alexandria database"}, "values": {"sites": {"Ca": {"Vzz_1e21_V_per_m2": 0.33, "asymmetry": 0.97, "isotope": "43Ca", "quadrupole_coupling_size_MHz": 0.322, "highest_NQR_line_MHz": 0.062}, "Ag1": {"Vzz_1e21_V_per_m2": 2.47, "asymmetry": 0.03}, "Ag2": {"Vzz_1e21_V_per_m2": 2.11, "asymmetry": 0.01}, "Ag3": {"Vzz_1e21_V_per_m2": 4.26, "asymmetry": 0.25}, "Al1": {"Vzz_1e21_V_per_m2": -0.27, "asymmetry": 0.09, "Vzz_axis": "along c", "isotope": "27Al", "quadrupole_coupling_size_MHz": 0.953, "highest_NQR_line_MHz": 0.285}, "Al2": {"Vzz_1e21_V_per_m2": 0.69, "asymmetry": 0.88, "Vzz_axis": "at 78° to its shortest bond (to Al)", "isotope": "27Al", "quadrupole_coupling_size_MHz": 2.46, "highest_NQR_line_MHz": 0.665}}}, "ground_state": {"method": "r²SCAN", "program": "dft", "energy_above_hull_meV_per_atom": 12, "magnetic_order": "none"}, "notes_on_the_results": {"notes": ["At Al1, a coarser mesh of k-points changes the gradient by 18%.", "By Löwdin's projections, Al1's p orbital along the axis of Vzz holds 0.75 electrons, and the two across it 0.92 each on average; Al2's p orbital along the axis of Vzz holds 0.87 electrons, and the two across it 0.88 each on average. These counts move charge from anions to cations, so they compare only between sites with like neighbours, and to about 0.03 electron. In our tests an imbalance of under 0.2 electron followed the gradient poorly.", "At Ca, Ag1, Ag2 and Ag3, a coarser mesh of k-points may change the gradient by up to a quarter, or by 0.04 × 10²¹ V/m² where it is small.", "Where the asymmetry is near 1, Vzz's sign and axis say little."]}, "run_times": {"this_property": ["r²SCAN single point with electric field gradients, 2 runs (13 atoms): 7 s (384 k-points) and 13 s (864 k-points) on 16 vCPUs (AMD EPYC).", "r²SCAN single point (13 atoms, 384 k-points): 10 s on 16 vCPUs (AMD EPYC).", "Together these used 8.0 vCPU-minutes."]}}